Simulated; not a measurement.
{"formula": "LiCeSi2", "space_group": "Pnma", "property": "a calculation that gave no result", "of": {"calculation": "harmonic phonons", "settings": {"functional": "r2SCAN", "listed": true}}, "method": {"name": "harmonic phonons, for the crystal as relaxed in r²SCAN", "program": "dft"}, "notes": ["The remaining notes are on the crystal's structure and ground state.", "r²SCAN leaves the 4f electron of trivalent Ce at the Fermi level, which can make an insulator a metal. A partly filled 4f shell has several states in r²SCAN, and a calculation can end in one that is up to 0.1 eV per atom above the lowest.", "r²SCAN can give a metal moments that are too large, or that the real one lacks, and can choose the wrong order."], "caution": "Some of these results are doubtful; see the notes after them.", "structure": {"cell": {"a": 7.781, "b": 3.877, "c": 10.629}, "sites": [["Li", "4c", 0.0045, 0.25, 0.109], ["Ce", "4c", 0.3632, 0.25, 0.8653], ["Si", "4c", 0.2707, 0.25, 0.5734], ["Si", "4c", 0.3336, 0.25, 0.1792]], "relaxed_in": "r²SCAN", "starting_structure": "a calculated one from the Materials Project"}, "ground_state": {"method": "r²SCAN", "program": "dft", "energy_above_hull_meV_per_atom": 0, "magnetic_order": "antiferromagnetic"}, "notes_on_the_results": {"notes": ["The spectrum isn't settled, since shifts of the atoms by about 0.003 Å changed the energy or the moments by more than harmonic forces allow."]}, "run_times": {"this_calculation": ["r²SCAN single point, 37 runs (spin-polarised): from 4.7 min (32 atoms, 64 k-points) to 1.7 h (64 atoms, 32 k-points) on 16 vCPUs, summing to 21 h.", "r²SCAN single point, 3 runs (64 atoms, 32 k-points, spin-polarised): 14 to 44 min each on 32 vCPUs, summing to 95 min.", "r²SCAN single point, with its SCF unconverged, 44 runs (spin-polarised): from 5.1 min (32 atoms, 64 k-points) to 1.8 h (64 atoms, 32 k-points) on 16 vCPUs, summing to 32 h.", "Together these used 894 vCPU-hours."]}}